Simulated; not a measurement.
{"formula": "Pd3Sn", "space_group": "Pmmn", "property": "optical response and colour of a metal", "method": {"name": "r²SCAN", "program": "dft", "known_error": "In our tests on 21 metals, its reflectance near 633 nm missed the measured one by 4 percentage points in the median, but by 19 to 28 in copper, TiN and AuAl₂, and in an earlier test by 38 in VN."}, "notes": ["The spectrum is that of independent particles, without local fields or spin–orbit coupling. The free electrons' damping isn't calculated, but taken as 0.1 eV. The transitions between bands are smeared by 0.1 eV, and their lifetimes, which would smooth peaks and dips, are left out.", "A reflectance is a flat surface's at normal incidence, and the colour is that of its mirror reflection in daylight. They and ε are means over polarisations. The film is free-standing and has that mean ε, and the sunlight is AM1.5G. The sphere is far smaller than the wavelength, and a value for a range is a mean over photon energy.", "The lowest plasmon is taken as the first energy at which ε₁ rises through zero with an ε₂ under 2, or under 5 if that zero is sharp."], "values": {"unscreened_plasma_energy_of_free_electrons_eV": 6.08, "least_unscreened_plasma_energy_over_polarisations_eV": 5.24, "polarisation_of_plasmon_and_onset": "along a", "lowest_plasmon_eV": null, "interband_onset_eV": null, "reflectance_percent": {"450 nm": 52, "550 nm": 55, "633 nm": 59, "650 nm": 60}, "permittivity_at_633_nm": {"ε1": -6.4, "ε2": 15}, "interband_ε2": {"0.5 eV": 42, "0.75 eV": 23, "1 eV": 25, "1.25 eV": 20, "1.5 eV": 16, "2 eV": 14, "3 eV": 9.0, "5 eV": 5.9}, "plasmonic_quality_−ε1/ε2_at_633_nm": 0.42, "colour_CIELAB": {"L*": 80, "a*": 1, "b*": 4, "C*": 4}, "sunlight_absorbed_by_an_opaque_piece_percent": 35, "daylight_through_a_10_nm_film_percent": 30, "width_of_hyperbolic_range_eV": 0.0, "absorption_of_a_small_sphere_in_water_um2_per_um3": {"400 to 700 nm": 22, "700 to 1350 nm": 5.5}, "mean_interband_ε2_from_800_to_2500_nm": 23}, "structure": {"origin_choice": 2, "cell": {"a": 4.627, "b": 5.756, "c": 4.806}, "sites": [["Pd", "2a", 0.25, 0.25, 0.1833], ["Pd", "4e", 0.25, 0.5006, 0.6833], ["Sn", "2b", 0.25, 0.75, 0.1865]], "relaxed_in": "r²SCAN", "starting_structure": "a guess, made by putting other elements into another crystal's structure, and relaxing or resizing it with learned potentials"}, "ground_state": {"method": "r²SCAN", "program": "dft", "energy_above_hull_meV_per_atom": 18, "magnetic_order": "none"}, "notes_on_the_results": {"notes": ["The free electrons' plasma energy is 6.08 eV (6.7 along a, 5.2 along b and 6.2 along c). The plasmon is given for light polarised along a, where the crystal conducts best. That polarisation's ε₁ first rises through zero at 3.71 eV, but with an ε₂ of 6.8 that is too damped to count as a plasmon. That polarisation has no plasmon up to 24 eV.", "For light polarised along a, the ε₂ of the transitions between bands is already over 1 at 0.3 eV, the lowest energy that is looked at, so no onset is given.", "At 633 nm, by axis, ε is −7.4 + 12i along a, −8.8 + 20i along b and −2.9 + 14i along c. Depending on the polarisation, it reflects 61% along a, 63% along b and 52% along c, a contrast of 11 points.", "The absorption of a small sphere of it in water has no strong, clear peak between 0.5 and 5 eV, but rises to 64 μm² per μm³ by 5 eV. The sphere's plasmon needs ε₁ near −3.5 and a small ε₂.", "From 5.84 eV to 7.53 eV, ε₁ is negative for one polarisation and positive for another, and that is the widest of several such stretches. But to count as hyperbolic it has to be larger in size than ε₂ in both, and no such range is 0.05 eV wide. Within that stretch it comes nearest at 6.08 eV, where ε is 0.40 + 5.4i along a, 0.59 + 5.3i along b and −0.40 + 5.5i along c.", "The remaining notes are on the crystal's structure and ground state.", "The crystal lies 18 meV per atom above another structure of this formula, a measured one (COD 9004160) in space group Pm-3m."]}, "run_times": {"this_property": ["r²SCAN single point with independent-particle optics (8 atoms, 480 k-points, 240-point k-mesh for the optics, 141 bands, k·p interpolation between the k-points): 2.4 min on 4 vCPUs (Intel Xeon)."]}}